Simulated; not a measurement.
{"formula": "LaVI5O16", "space_group": "P2_1/c", "property": "relaxed structure and ground state", "method": {"name": "PBE+D3", "program": "dft", "in_general": "The crystal is relaxed with density functional theory in a plane-wave PAW code, using PBE+D3, with spin. That is PBE, a GGA functional, with the D3(BJ) correction for dispersion forces. DFT starts from a learned potential's guess (PET-MAD or PET-OMat) where that lies near the starting structure, and from the starting structure too where the guess goes far. A few collinear magnetic orders are tried wherever a moment survives, and the relaxation keeps the starting symmetry unless such an order lowers it. All this is at 0 K, for perfectly ordered crystals, without zero-point energy, spin–orbit coupling or a Hubbard U."}, "caution": "Some of these results are doubtful; see the notes after them.", "structure": {"cell": {"a": 7.487, "b": 18.158, "c": 12.595, "beta": 124.31}, "sites": [["La", "4e", 0.0156, 0.2343, 0.2611], ["V", "4e", 0.4983, 0.5016, 0.7705], ["I", "4e", 0.0206, 0.5044, 0.2425], ["I", "4e", 0.1243, 0.6307, 0.55], ["I", "4e", 0.3221, 0.3232, 0.1029], ["I", "4e", 0.3379, 0.6623, 0.0641], ["I", "4e", 0.4655, 0.1227, 0.0664], ["O", "4e", 0.0033, 0.0946, 0.2028], ["O", "4e", 0.0481, 0.1773, 0.4534], ["O", "4e", 0.0992, 0.0525, 0.8815], ["O", "4e", 0.16, 0.6571, 0.8894], ["O", "4e", 0.2091, 0.6997, 0.4783], ["O", "4e", 0.2197, 0.682, 0.6971], ["O", "4e", 0.2539, 0.1951, 0.9796], ["O", "4e", 0.2774, 0.2236, 0.7146], ["O", "4e", 0.2875, 0.0782, 0.6308], ["O", "4e", 0.3133, 0.5223, 0.3015], ["O", "4e", 0.3105, 0.5613, 0.0825], ["O", "4e", 0.3148, 0.5164, 0.8017], ["O", "4e", 0.3509, 0.0877, 0.1551], ["O", "4e", 0.3429, 0.6856, 0.3064], ["O", "4e", 0.3591, 0.5692, 0.611], ["O", "4e", 0.3996, 0.1655, 0.4169]], "relaxed_in": "PBE+D3", "starting_structure": "a measured one from the Crystallography Open Database", "before_relaxation": {"space_group": "P2_1/c", "cell": {"a": 7.562, "b": 18.102, "c": 12.624, "beta": 124.26}, "sites": [["La", "4e", 0.0119, 0.2338, 0.2602], ["V", "4e", 0.4961, 0.5013, 0.7682], ["I", "4e", 0.0297, 0.5051, 0.2408], ["I", "4e", 0.1288, 0.6293, 0.5518], ["I", "4e", 0.3129, 0.3264, 0.1024], ["I", "4e", 0.3457, 0.6629, 0.0658], ["I", "4e", 0.4579, 0.1247, 0.0631], ["O", "4e", 0.0091, 0.0928, 0.2105], ["O", "4e", 0.0487, 0.1763, 0.4525], ["O", "4e", 0.0943, 0.0515, 0.8741], ["O", "4e", 0.1725, 0.6612, 0.8931], ["O", "4e", 0.2021, 0.6964, 0.4763], ["O", "4e", 0.2177, 0.6822, 0.6935], ["O", "4e", 0.25, 0.1943, 0.9741], ["O", "4e", 0.267, 0.2214, 0.7094], ["O", "4e", 0.2819, 0.0786, 0.6346], ["O", "4e", 0.3116, 0.5223, 0.3], ["O", "4e", 0.318, 0.5646, 0.0859], ["O", "4e", 0.3306, 0.5186, 0.8061], ["O", "4e", 0.3479, 0.0881, 0.1507], ["O", "4e", 0.3518, 0.6863, 0.3128], ["O", "4e", 0.359, 0.57, 0.6107], ["O", "4e", 0.3959, 0.1667, 0.412]]}}, "values": {"volume_Å3_per_atom": 15.37, "density_g_per_cm3": 5.07, "formation_energy_eV_per_atom": -0.989, "band_gap_eV": 0.82, "least_direct_gap_eV": 0.82, "magnetic_order": "ferromagnetic", "net_spin_moment_μB_per_formula_unit": 1.0, "largest_atomic_spin_moment_μB": 0.65}, "measured": ["The calculation began from the structure of COD 7026263 (Sun et al., Dalton Transactions, 2010, doi:10.1039/c0dt00305k)."], "notes_on_the_results": {"notes": ["Relaxed LaVI₅O₁₆: space group P2_1/c, 92 atoms in the primitive cell, 15.37 Å³ per atom, 5.07 g/cm³", "Neighbours: La has 9 O at 2.46 to 2.71 Å. V has 6 O (1 at 1.65 and 5 at 1.95 to 2.11 Å) [VO₆ octahedron, uneven bonds, angles 76 to 103°]. I1 has 4 O (2 at 1.82, 1 at 1.90 and 1 at 2.28 Å). I2, I3 and I4 have 3 O at 1.82 to 1.87 Å [IO₃ trigonal pyramid]. I5 has 4 O (1 at 1.83, 2 at 1.86 and 1 at 2.39 Å) [IO₃ trigonal pyramid]. O1, O2, O4, O5, O6, O7, O8, O14 and O16 have 1 I at 1.82 to 1.86 Å and 1 La at 2.46 to 2.71 Å. O3 has 1 I at 1.82 Å. O9, O11, O13 and O15 have 1 I at 1.85 to 1.87 Å and 1 V at 1.95 to 2.07 Å (I–O–V 117 to 131°). O10 has 2 I at 1.90 and 2.39 Å and 1 V at 2.11 Å. O12 has 1 V at 1.65 Å and 1 I at 2.28 Å (V–O–I 150°).", "DFT ends in this structure both from the starting structure and from a learned potential's guess.", "Formation energy: −0.989 eV per atom, from double hcp La (space group P6_3/mmc), bcc V (space group Im-3m), solid I₂ (space group Cmce) and O₂ molecules.", "Magnetism: undecided, since a doubled cell would be over our limit of 160 atoms, and so no order that alternates from cell to cell was tried. The results here are for the lowest order that was found without doubling the cell, which is ferromagnetic, with a net moment of 1.00 μB per formula unit (μ₀M = 0.033 T). There too, the lowest states are too close to rank with confidence. The moments within atomic spheres, whose radii are about 0.4 of each atom's shortest bond and so grow with it, are V 0.65, O12 −0.06 μB.", "This is the lowest state found from six collinear starts. On the structure relaxed from parallel spins, rougher runs with fewer k-points give the states these energies in meV per V, by the share of V–V pairs that are opposed: parallel, 0; none at 5.77 Å and all at 9.09 Å, +0.1; half at 5.77 Å and half at 9.09 Å, +0.2; all at 5.77 Å and all at 9.09 Å, +0.4. With the full k-points, and relaxed only where that promised a gain, the best other state lies 0.1 meV per V higher. In the rougher runs, an opposed order at +0.4 meV per V has a gap in PBE+D3 that is 0.05 eV wider than parallel spins'. The list leaves out further states, from +0.4 up.", "Band gap (PBE+D3): 0.82 eV, direct, at a point near k = (0.38, 0, −0.68). Both edges belong to the majority spin. Here k is in the reciprocal axes of the conventional cell."]}, "run_times": {"this_calculation": ["The learned potential PET-OMat, first guess at the structure, which DFT may not use (92 atoms): 17 s on 4 vCPUs (Intel Xeon).", "PBE+D3 single point, 13 runs (92 atoms): from 31 s (12 k-points, light settings) to 4.0 min (48 k-points, spin-polarised) on 16 vCPUs (Intel Xeon), summing to 24 min.", "PBE+D3 relaxation, 3 runs (92 atoms, spin-polarised): from 58 s (6 k-points, 2 steps) to 5.0 min (18 k-points, 11 steps) on 16 vCPUs (Intel Xeon), summing to 7.4 min.", "PBE+D3 single point with band energies, 2 runs (92 atoms, 24 k-points, spin-polarised): 2.9 min (bands at 31 k-points) and 4.7 min (bands at 47 k-points) on 16 vCPUs (Intel Xeon).", "s-dftd3, D3 dispersion energies at several volumes (92 atoms): 1 s on 4 vCPUs (Intel Xeon).", "Together these used 10 vCPU-hours."]}}